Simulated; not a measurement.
{"title": "Co-reactant's ligand exchange, on hydroxylated β-Ga₂O₃(010), with 5.8 terminal OH and 5.8 bridging OH per nm²: first GaMe₃ binds at O–H and loses Me as CH₄; then the grafted group loses Me as CH₄ to another O–H; and in this step H₂O replaces the grafted group's Me with OH, releasing CH₄", "sort": "co-reactant's ligand exchange", "process": "Steps of this sort occur in a co-reactant's half-cycle of atomic layer deposition. These molecules and this surface are one of many combinations that were calculated for comparison, and need not be a working process.", "equation": "(O)₂GaMe* + H₂O → (O)₂Ga(OH)* + CH₄", "notation": "A star marks what is bound to the surface. The atoms before a grafted atom count the surface's hydrogens that its ligands have taken, and it may be bonded to more. Me is methyl.", "surface": "hydroxylated β-Ga₂O₃(010), with 5.8 terminal OH and 5.8 bridging OH per nm², carrying the product of O–H* + GaMe₃ → O–GaMe₂* + CH₄, and then of O–H* + O–GaMe₂* → (O)₂GaMe* + CH₄. Its Ga atom is bonded to two O and two OH of the face's own", "molecules": ["GaMe₃, trimethylgallium (TMGa)", "H₂O, water", "CH₄, methane"], "series": [{"series": "on several surfaces: first GaMe₃ binds at X–H and loses Me as CH₄; then the grafted group loses Me as CH₄ to another X–H; and in this step H₂O replaces the grafted group's Me with OH, releasing CH₄", "what_changes": "the surface", "here": "hydroxylated β-Ga₂O₃(010), with 5.8 terminal OH and 5.8 bridging OH per nm²"}, {"series": "on hydroxylated β-Ga₂O₃(010), with 5.8 terminal OH and 5.8 bridging OH per nm²: first GaL₃ binds at O–H and loses L as HL; then the grafted group loses L as HL to another O–H; and in this step H₂O replaces the grafted group's L with OH, releasing HL", "what_changes": "the ligand L", "here": "Me"}, {"series": "on hydroxylated β-Ga₂O₃(010), with 5.8 terminal OH and 5.8 bridging OH per nm²: H₂O replaces one Me of grafted GaMe₃", "what_changes": "the number of ligands lost to the surface before", "here": 2}], "method": {"slab": "The slab was cut from the bulk crystal, with 6 planes, of which the lowest 2 are held. Water was split on it, at places that were sought with the learned potential PET-MAD and ranked in r²SCAN+rVV10. Its back has the same ending, which is held too. The cell has r²SCAN+rVV10's own lattice constants. For this record DFT relaxed all but the 64 held atoms of the slab's 171 (Ga₄₉CH₃₃O₈₈), in a periodic cell of 11.59 by 12.21 Å at 104° (1.37 nm²) that is 27.5 Å high.", "dft": "Plane-wave PAW DFT in our DFT code, with a cutoff of 540 eV (around which the plane waves fade out), the Γ point alone, Gaussian smearing of 0.01 eV and a dipole correction. Each gas is one molecule in a box, at the same cutoff. Structures were converged on r²SCAN+rVV10's own forces, to 0.03 eV/Å unless a doubt says otherwise, by our optimiser, in which a learned potential only chooses the next point. Each energy is then a single point with a search for lower electronic states, magnetic ones included. The values in HSE06-D3(BJ), rev-vdW-DF2, RPBE and ωB97M-V are such single points on r²SCAN+rVV10's structures, and not those methods' own minima or saddles. RPBE has no dispersion term, so can put a state that dispersion binds, as it does a large adsorbed molecule, far too high.", "search": "Paths were searched with the potential PET-MAD (PET-MAD-S 1.6, learned from r²SCAN without spin), with D3(BJ) added. From 2 choices of reacting atoms it relaxed 202 poses with the bonds half made, tried to climb from 18 of them to saddles, and drove the bonds from 20 other starts, and found 22 paths, repeats included. The choices were of these sorts: at the grafted Ga, with the molecule's hydrogen going straight to the Me; at the grafted Ga, with the molecule's proton passed on by an OH bonded to two Ga. A second learned potential made 130 further searches for saddles and relaxed 200 poses of the adsorbed gas. The path that is given began as the second potential's proposal. 8 of the lowest paths were then tried in DFT. The record gives one that runs downhill from the gas if there is one, and otherwise the lowest, preferring those without side reactions. Each saddle has a negative curvature in DFT, and was followed down on both sides. A lower path, or another reaction altogether, may exist. Any barrier between the gas and the path's start wasn't searched for in DFT.", "zero_point_terms": "They are harmonic, from the vibrations of 15 atoms at and around the reacting bonds, with all the others held. Each is for r²SCAN+rVV10's own states, and needn't suit a method whose value is between others.", "warnings": "The optimiser's points go through the program's interface for dynamics, which can warn of a trajectory's energy whenever the search jumps to an unrelated structure. A real change of electronic state at a given structure shows against its single point, and is then listed as a doubt."}, "known_errors": ["This sort of step missed our check against measurements. Against 4 measured apparent activation energies, of silanes with silica's OH and of water with Al–CH₃, with zero-point terms added, r²SCAN+rVV10 was off by 0.27 eV on average (31% of their mean size), and too low in 2. On the same structures the error was 0.26 eV (30%) in HSE06-D3(BJ), 0.28 eV (33%) in rev-vdW-DF2, 0.48 eV (56%) in RPBE. Of 5 differences over 0.3 eV between those cases, r²SCAN+rVV10 had the right sign in 3, and was off by 0.45 eV (55%) on average. One reference was measured in supercritical CO₂, and one is our slope through two measured rates. No barrier of a metal precursor, or on a nitride, was checked. As a rough test of energies, one molecule's ligand exchanges in r²SCAN+rVV10 released this share of a whole cycle's measured heat, which includes the film's condensation: 72% for Al₂O₃.", "In 97 random steps of this kind, searched with one potential, a second search with twice the tries found a path more than 0.1 eV lower, or one with no barrier, in 16, where barriers averaged 0.9 eV. Three slower ones hadn't ended, and neither search can find a mechanism that wasn't among its routes.", "On our structures, mostly of non-metals, VASP's single points repeated 133 of r²SCAN+rVV10's barriers to 0.008 eV on average (1% of their mean size), and 159 reaction energies to 0.012 eV (1%). A finer k-mesh moved such values by under 0.01 eV on average (under 1%), and by 0.17 eV at most.", "Energies are electronic ones, extrapolated to no smearing, with no zero-point, thermal or entropy terms and no spin–orbit coupling. They hold for this slab and coverage, and the slab's size wasn't varied for this case."], "doubts": ["Some of these results are doubtful; see the notes after them."], "reacting_bonds": {"site_and_mechanism": "at the grafted Ga, with the molecule's proton passed on by an OH bonded to two Ga", "bonds_to_form": ["Ga167–O172", "H173–O153", "H166–C168"], "bonds_to_break": ["O172–H173", "O153–H166", "Ga167–C168"]}, "outcome": "Two saddles were found on the path.", "values": [{"quantity": "barrier", "definition": "The energy of saddle 2 less that of the adsorbed complex. It's the path's largest rise from a minimum to a later saddle. The path itself starts 0.71 eV above the latter, and no barrier between those two was calculated.", "eV": {"r²SCAN+rVV10": 1.48, "HSE06-D3(BJ)": 1.56, "rev-vdW-DF2": 1.48, "RPBE": 1.46, "ωB97M-V": 1.62}, "agreement": "The slab's 4 methods with dispersion span 0.14 eV, or 9% of r²SCAN+rVV10's value.", "zero_point_term_to_add_eV": {"r²SCAN+rVV10": -0.13}}, {"quantity": "saddle's energy from the gas", "definition": "The energy of saddle 2 less that of the reactants apart. It's negative where the saddle lies below the gas's level.", "eV": {"r²SCAN+rVV10": 0.26, "HSE06-D3(BJ)": 0.51, "rev-vdW-DF2": 0.48, "RPBE": 1.08, "ωB97M-V": 0.49}, "agreement": "The slab's 4 methods with dispersion agree on the sign, and span 0.25 eV, or 96% of r²SCAN+rVV10's value. RPBE, without dispersion, has the same sign as r²SCAN+rVV10.", "zero_point_term_to_add_eV": {"r²SCAN+rVV10": 0.0}}, {"quantity": "reverse barrier", "definition": "The energy of saddle 2 less that of the path's end. It's the largest such rise on the way back from the path's end.", "eV": {"r²SCAN+rVV10": 1.04, "HSE06-D3(BJ)": 1.13, "rev-vdW-DF2": 1.08, "RPBE": 1.19, "ωB97M-V": 1.19}, "agreement": "The slab's 4 methods with dispersion span 0.15 eV, or 14% of r²SCAN+rVV10's value.", "zero_point_term_to_add_eV": {"r²SCAN+rVV10": -0.08}}, {"quantity": "adsorption energy", "definition": "The energy of the adsorbed complex less that of the reactants apart. It's negative where the gas binds, before it reacts. Only places near the reacting sites were searched.", "eV": {"r²SCAN+rVV10": -1.21, "HSE06-D3(BJ)": -1.05, "rev-vdW-DF2": -1.0, "RPBE": -0.38, "ωB97M-V": -1.13}, "agreement": "The slab's 4 methods with dispersion agree on the sign, and span 0.21 eV, or 17% of r²SCAN+rVV10's value. RPBE, without dispersion, has the same sign as r²SCAN+rVV10.", "zero_point_term_to_add_eV": {"r²SCAN+rVV10": 0.14}}, {"quantity": "reaction energy", "definition": "The energy of the products apart less that of the reactants apart. It's negative where the step releases energy. The surface after was relaxed from this path's end, and may not be in its lowest form.", "eV": {"r²SCAN+rVV10": -0.51, "HSE06-D3(BJ)": -0.37, "rev-vdW-DF2": -0.4, "RPBE": -0.29, "ωB97M-V": -0.43}, "agreement": "The slab's 4 methods with dispersion agree on the sign, and span 0.14 eV, or 27% of r²SCAN+rVV10's value. RPBE, without dispersion, has the same sign as r²SCAN+rVV10.", "zero_point_term_to_add_eV": {"r²SCAN+rVV10": 0.05}}, {"quantity": "reaction energy to the lowest product found", "definition": "The same equation's energy, to the lowest product of a separate search over sites and conformers, which a learned potential proposed and DFT relaxed. No path to that product was calculated. This case's series take this value. Its route or site, before it relaxed: at the grafted Ga, with the molecule's proton passed on by an OH bonded to two Ga. In it O153 is bonded to H173, Ga126 and Ga167; Ga167 is bonded to O172, O138, O136, O155 and O153; O172 is bonded to H174 and Ga167; H173 is bonded to O153.", "eV": {"r²SCAN+rVV10": -0.86, "HSE06-D3(BJ)": -0.76, "rev-vdW-DF2": -0.74, "RPBE": -0.8, "ωB97M-V": -0.81}, "agreement": "The slab's 4 methods with dispersion agree on the sign, and span 0.12 eV, or 14% of r²SCAN+rVV10's value. RPBE, without dispersion, has the same sign as r²SCAN+rVV10."}, {"quantity": "reaction energy before anything leaves", "definition": "The energy of the path's end less that of the reactants apart.", "eV": {"r²SCAN+rVV10": -0.77, "HSE06-D3(BJ)": -0.63, "rev-vdW-DF2": -0.6, "RPBE": -0.11, "ωB97M-V": -0.71}, "agreement": "The slab's 4 methods with dispersion agree on the sign, and span 0.17 eV, or 22% of r²SCAN+rVV10's value. RPBE, without dispersion, has the same sign as r²SCAN+rVV10.", "zero_point_term_to_add_eV": {"r²SCAN+rVV10": 0.09}}, {"quantity": "desorption energy of what leaves", "definition": "The energy of the products apart less that of the path's end. It includes the surface's relaxation afterwards, and no barrier to it was searched for.", "eV": {"r²SCAN+rVV10": 0.27, "HSE06-D3(BJ)": 0.25, "rev-vdW-DF2": 0.2, "RPBE": -0.18, "ωB97M-V": 0.27}, "agreement": "The slab's 4 methods with dispersion agree on the sign, and span 0.07 eV, or 26% of r²SCAN+rVV10's value. RPBE, without dispersion, has the opposite sign to r²SCAN+rVV10.", "zero_point_term_to_add_eV": {"r²SCAN+rVV10": -0.04}}], "rate_constants": {"about": "log₁₀ of rates in s⁻¹ over one saddle at one site, by harmonic transition-state theory. Each takes its method's energies, and r²SCAN+rVV10's quantum vibrations of the atoms that the zero-point terms cover, with those under 50 cm⁻¹ raised to that. The spread is that of the methods with dispersion. It isn't the whole error, since tunnelling, other paths, anharmonic motion and the other atoms' entropy are left out. None is given where a barrier is too low for the theory, or from a molecule that the method binds by under 3kT. They haven't been checked against measurements, and aren't rates of growth or etching.", "tables": [{"of": "From the gas over saddle 2. It's for a free site and an ideal gas at 1 Torr, and holds while adsorbed molecules mostly desorb again. None is given where they would mostly fill the site.", "rates": [{"celsius": 200, "log10_per_second": {"r²SCAN+rVV10": null, "HSE06-D3(BJ)": -4.0, "rev-vdW-DF2": -3.7, "RPBE": -10.1, "ωB97M-V": -3.8}}, {"celsius": 300, "log10_per_second": {"r²SCAN+rVV10": -1.0, "HSE06-D3(BJ)": -3.1, "rev-vdW-DF2": -2.9, "RPBE": -8.1, "ωB97M-V": -2.9}, "spread_in_decades": 2.1}, {"celsius": 400, "log10_per_second": {"r²SCAN+rVV10": -0.6, "HSE06-D3(BJ)": -2.4, "rev-vdW-DF2": -2.3, "RPBE": -6.7, "ωB97M-V": -2.3}, "spread_in_decades": 1.8}]}, {"of": "From the adsorbed complex over saddle 2. The molecule can desorb instead, so this doesn't rank gases by how readily they react.", "rates": [{"celsius": 100, "log10_per_second": {"r²SCAN+rVV10": -5.7, "HSE06-D3(BJ)": -6.9, "rev-vdW-DF2": -5.8, "RPBE": -5.5, "ωB97M-V": -7.7}, "spread_in_decades": 2.0}, {"celsius": 200, "log10_per_second": {"r²SCAN+rVV10": -1.8, "HSE06-D3(BJ)": -2.7, "rev-vdW-DF2": -1.9, "RPBE": -1.7, "ωB97M-V": -3.4}, "spread_in_decades": 1.6}, {"celsius": 300, "log10_per_second": {"r²SCAN+rVV10": 0.7, "HSE06-D3(BJ)": -0.1, "rev-vdW-DF2": 0.6, "RPBE": 0.8, "ωB97M-V": -0.6}, "spread_in_decades": 1.3}, {"celsius": 400, "log10_per_second": {"r²SCAN+rVV10": 2.5, "HSE06-D3(BJ)": 1.8, "rev-vdW-DF2": 2.4, "RPBE": 2.6, "ωB97M-V": 1.4}, "spread_in_decades": 1.1}]}, {"of": "Backwards from the path's end over saddle 2. The molecule can desorb instead, so this doesn't rank gases by how readily they react.", "rates": [{"celsius": 100, "log10_per_second": {"r²SCAN+rVV10": -1.6, "HSE06-D3(BJ)": -2.9, "rev-vdW-DF2": -2.2, "RPBE": null, "ωB97M-V": -3.7}, "spread_in_decades": 2.1}, {"celsius": 200, "log10_per_second": {"r²SCAN+rVV10": 1.0, "HSE06-D3(BJ)": 0.0, "rev-vdW-DF2": 0.5, "RPBE": null, "ωB97M-V": -0.7}, "spread_in_decades": 1.7}, {"celsius": 300, "log10_per_second": {"r²SCAN+rVV10": 2.7, "HSE06-D3(BJ)": 1.9, "rev-vdW-DF2": 2.3, "RPBE": null, "ωB97M-V": 1.3}, "spread_in_decades": 1.4}, {"celsius": 400, "log10_per_second": {"r²SCAN+rVV10": 3.9, "HSE06-D3(BJ)": 3.2, "rev-vdW-DF2": null, "RPBE": null, "ωB97M-V": 2.7}}]}]}, "notes": ["Where two minima follow each other on the path, the saddle between them wasn't located. They can differ in conformation or in bonding."], "states": {"about": "All of these are r²SCAN+rVV10's, unless a key names another method. An atom's number is its place in the cell, and a bonded neighbour is any atom within about 1.3 times the sum of the covalent radii, which at a saddle can be a mere contact. Energies count from the surface before the step, with any arriving gas far away. An imaginary wavenumber is from DFT's curvature along a direction that the optimiser's model gave, so its size is a lower limit. Stiff vibrations are the harmonic ones above 1300 cm⁻¹, of the atoms around the reacting bonds alone. A slab's gap and edges are those of the whole thin slab at its k-points, surface states and underside included, so they aren't the material's own. Where a molecule has no bound empty level, its LUMO is a state of its box. The dipole is the whole cell's, and is positive where its positive end is on top.", "in_order": [{"state": "the surface before the step", "is": "a minimum", "lengths_Å": {"H166–C168": 3.47, "O153–H166": 0.97, "Ga167–C168": 1.95}, "stiff_vibrations_per_cm": [1452, 1458, 3035, 3113, 3144, 3641, 3652], "bonded_neighbours_Å": {"O153": "H166 0.97, Ga126 1.89, Ga167 2.02", "H166": "O153 0.97", "Ga167": "C168 1.95, O136 1.96, O138 1.97, O153 2.02, O155 2.02", "C168": "H170 1.09, H169 1.09, H171 1.09, Ga167 1.95"}, "bader_charges_e": {"O153": -1.29, "H166": 0.6, "Ga167": 1.77, "C168": -0.38}, "gap_eV": {"r²SCAN+rVV10": 3.12, "HSE06-D3(BJ)": 4.13}, "band_edges_from_the_vacuum_eV": {"r²SCAN+rVV10": {"highest_filled": -6.73, "lowest_empty": -3.61}, "HSE06-D3(BJ)": {"highest_filled": -7.38, "lowest_empty": -3.25}}, "dipole_e_Å": -0.15}, {"state": "the arriving gas", "is": "a molecule of H₂O", "lengths_Å": {"O172–H173": 0.96}, "stiff_vibrations_per_cm": [1642, 3811, 3913], "bonded_neighbours_Å": {"O172": "H173 0.96, H174 0.96", "H173": "O172 0.96"}, "bader_charges_e": {"O172": -1.13, "H173": 0.57}, "homo_lumo_gap_eV": {"r²SCAN+rVV10": 7.22, "HSE06-D3(BJ)": 7.97}}, {"state": "the adsorbed complex", "is": "a minimum off the path, the lowest that was found with the gas whole, which may lie at another site", "energy_eV": -1.21, "lengths_Å": {"O172–H173": 0.99, "O172–Ga125": 2.07, "H173–O136": 1.79}, "bonded_neighbours_Å": {"Ga125": "O152 1.91, O132 1.92, O105 1.94, O137 1.99, O172 2.07, O113 2.09", "O136": "Ga110 1.90, Ga128 1.94, Ga167 2.00", "O172": "H174 0.98, H173 0.99, Ga125 2.07", "H173": "O172 0.99"}, "bader_charges_e": {"Ga125": 2.04, "O136": -1.32, "O172": -1.23, "H173": 0.64, "sum over the atoms from the gas": 0.03}, "gap_eV": {"r²SCAN+rVV10": 3.42, "HSE06-D3(BJ)": 4.45}, "dipole_e_Å": 0.02, "other_bonds_since_the_reactants": "Ga125–O172 formed"}, {"state": "the path's start", "is": "a minimum", "energy_eV": -0.5, "lengths_Å": {"Ga167–O172": 2.41, "H173–O153": 2.57, "H166–C168": 3.55, "O172–H173": 0.97, "O153–H166": 0.96, "Ga167–C168": 1.94}, "other_bonds_since_the_reactants": "Ga126–O172 formed, and O153–Ga167 parted"}, {"state": "saddle 1", "is": "a saddle", "energy_eV": -0.2, "lengths_Å": {"Ga167–O172": 2.25, "H173–O153": 1.34, "H166–C168": 3.37, "O172–H173": 1.14, "O153–H166": 0.96, "Ga167–C168": 1.94}, "angles_deg": {"H173–O172–Ga167": 104, "C168–Ga167–O172": 85, "O172–H173–O153": 142, "H166–O153–H173": 112, "O153–H166–C168": 101, "Ga167–C168–H166": 69}, "imaginary_wavenumber_per_cm": 799, "bonded_neighbours_Å": {"O153": "H166 0.96, Ga126 2.00", "H166": "O153 0.96", "Ga167": "O138 1.91, O136 1.94, O155 1.96, O172 2.25, C168 1.94", "C168": "H170 1.09, H169 1.09, H171 1.09, Ga167 1.94", "O172": "H174 0.97, H173 1.14, Ga126 2.09, Ga167 2.25", "H173": "O172 1.14"}, "bader_charges_e": {"O153": -1.23, "H166": 0.57, "Ga167": 1.75, "C168": -0.37, "O172": -1.29, "H173": 0.64}, "gap_eV": {"r²SCAN+rVV10": 3.47, "HSE06-D3(BJ)": 4.63}, "dipole_e_Å": -0.02, "other_bonds_since_the_reactants": "Ga126–O172 formed, and O153–Ga167 parted"}, {"state": "intermediate 1", "is": "a minimum", "energy_eV": -0.9, "lengths_Å": {"Ga167–O172": 2.04, "H173–O153": 0.97, "H166–C168": 3.68, "O172–H173": 2.43, "O153–H166": 0.97, "Ga167–C168": 1.96}, "other_bonds_since_the_reactants": "Ga126–O172 formed, and O153–Ga167 parted"}, {"state": "intermediate 2", "is": "a minimum", "energy_eV": -0.91, "lengths_Å": {"Ga167–O172": 2.03, "H173–O153": 0.97, "H166–C168": 3.63, "O172–H173": 2.44, "O153–H166": 0.97, "Ga167–C168": 1.96}, "other_bonds_since_the_reactants": "Ga126–O172 formed, and O153–Ga167 parted"}, {"state": "saddle 2", "is": "a saddle", "energy_eV": 0.26, "lengths_Å": {"Ga167–O172": 1.9, "H173–O153": 0.97, "H166–C168": 1.35, "O172–H173": 2.7, "O153–H166": 1.33, "Ga167–C168": 2.2}, "angles_deg": {"H173–O172–Ga167": 101, "C168–Ga167–O172": 91, "O172–H173–O153": 76, "H166–O153–H173": 104, "O153–H166–C168": 169, "Ga167–C168–H166": 72}, "imaginary_wavenumber_per_cm": 1079, "bonded_neighbours_Å": {"O153": "H173 0.97, Ga126 1.96", "H166": "C168 1.35", "Ga167": "O138 1.86, O172 1.90, O155 1.92, O136 1.95, C168 2.20", "C168": "H171 1.09, H169 1.09, H170 1.10, H166 1.35, Ga167 2.20", "O172": "H174 0.97, Ga167 1.90, Ga126 2.06", "H173": "O153 0.97"}, "bader_charges_e": {"O153": -1.19, "H166": 0.44, "Ga167": 1.93, "C168": -0.45, "O172": -1.27, "H173": 0.56}, "gap_eV": {"r²SCAN+rVV10": 3.47, "HSE06-D3(BJ)": 4.54}, "dipole_e_Å": 0.2, "other_bonds_since_the_reactants": "Ga126–O172 formed, and O153–Ga167 parted"}, {"state": "the path's end", "is": "a minimum", "energy_eV": -0.77, "lengths_Å": {"Ga167–O172": 1.83, "H173–O153": 0.96, "H166–C168": 1.09, "O172–H173": 2.67, "O153–H166": 3.53, "Ga167–C168": 3.93}, "bonded_neighbours_Å": {"O153": "H173 0.96, Ga126 1.91", "H166": "C168 1.09", "Ga167": "O138 1.82, O136 1.83, O172 1.83, O155 1.86", "C168": "H169 1.09, H171 1.09, H170 1.09, H166 1.09", "O172": "H174 0.97, Ga167 1.83, Ga126 2.13", "H173": "O153 0.96"}, "bader_charges_e": {"O153": -1.25, "H166": -0.02, "Ga167": 1.94, "C168": -0.01, "O172": -1.24, "H173": 0.57}, "gap_eV": {"r²SCAN+rVV10": 3.36, "HSE06-D3(BJ)": 4.59}, "dipole_e_Å": -0.01, "other_bonds_since_the_reactants": "Ga126–O172 formed, and O153–Ga167 parted"}, {"state": "the surface after the step", "is": "a minimum", "lengths_Å": {"Ga167–O172": 1.83, "H173–O153": 0.96, "O172–H173": 2.67}, "stiff_vibrations_per_cm": [3694, 3741, 3849], "bonded_neighbours_Å": {"O153": "H173 0.96, Ga126 1.91", "Ga167": "O138 1.82, O136 1.83, O172 1.83, O155 1.86", "O172": "H174 0.97, Ga167 1.83, Ga126 2.13", "H173": "O153 0.96"}, "bader_charges_e": {"O153": -1.25, "Ga167": 1.94, "O172": -1.24, "H173": 0.57}, "gap_eV": {"r²SCAN+rVV10": 3.34, "HSE06-D3(BJ)": 4.57}, "band_edges_from_the_vacuum_eV": {"r²SCAN+rVV10": {"highest_filled": -6.85, "lowest_empty": -3.51}, "HSE06-D3(BJ)": {"highest_filled": -7.72, "lowest_empty": -3.15}}, "dipole_e_Å": -0.06, "other_bonds_since_the_reactants": "Ga126–O172 formed, and O153–Ga167 parted"}, {"state": "the leaving gas", "is": "a molecule of CH₄", "lengths_Å": {"H166–C168": 1.09}, "bonded_neighbours_Å": {"H166": "C168 1.09", "C168": "H169 1.09, H171 1.09, H170 1.09, H166 1.09"}, "bader_charges_e": {"H166": -0.01, "C168": 0.02}, "homo_lumo_gap_eV": {"r²SCAN+rVV10": 9.74, "HSE06-D3(BJ)": 10.18}}]}, "structures": {"about": "Positions in Å of the reacting groups and the atoms that hold them, with the vacuum along +z. The slab is periodic in its plane, so two bonded atoms may be printed a cell apart. The minima and saddles are r²SCAN+rVV10's.", "the path's start": "Ga126 8.64 3.93 15.61; O136 11.53 6.09 15.82; O138 8.74 5.88 15.79; O153 7.47 3.71 17.06; O155 10.27 8.03 17.01; H166 7.03 4.53 17.29; Ga167 10.08 6.12 17.10; C168 9.92 5.72 18.99; H169 10.84 5.27 19.36; H170 9.72 6.63 19.54; H171 9.09 5.02 19.16; O172 10.31 3.72 16.97; H173 9.91 3.32 17.76; H174 10.98 3.09 16.57", "saddle 1": "Ga126 8.69 3.95 15.53; O136 11.53 6.07 15.83; O138 8.74 5.87 15.79; O153 7.69 3.67 17.23; O155 10.25 8.03 16.97; H166 7.30 4.48 17.57; Ga167 10.09 6.08 17.12; C168 9.97 5.91 19.06; H169 10.85 5.40 19.43; H170 9.90 6.90 19.52; H171 9.10 5.32 19.34; O172 10.03 3.83 17.12; H173 8.99 3.59 17.53; H174 10.72 3.16 17.00", "saddle 2": "Ga126 8.73 3.94 15.61; O136 11.58 6.04 15.73; O138 8.74 5.90 15.66; O153 7.61 4.12 17.20; O155 10.55 7.74 17.21; H166 8.30 5.02 17.90; Ga167 10.07 5.90 16.96; C168 8.84 5.87 18.79; H169 8.46 5.19 19.55; H170 9.84 6.11 19.19; H171 8.25 6.79 18.82; O172 10.24 4.01 17.01; H173 7.73 3.30 17.70; H174 11.05 3.61 16.65", "the path's end": "Ga126 8.58 3.95 15.65; O136 11.67 6.03 15.66; O138 8.69 5.96 15.72; O153 7.10 4.04 16.86; O155 10.58 7.67 17.26; H166 7.65 7.44 17.65; Ga167 10.20 5.93 16.74; C168 7.41 8.06 18.52; H169 6.68 7.54 19.12; H170 8.31 8.24 19.11; H171 7.00 9.02 18.18; O172 9.95 4.19 17.28; H173 7.35 3.86 17.77; H174 10.75 3.65 17.17"}, "notes_on_the_results": {"doubts": ["The path's start lies 0.71 eV above the adsorbed complex. No path up to it was converged, so a higher saddle may lie there. Or a much easier way may start from that complex.", "Another proposed path, which might be lower, came to nothing in DFT. A fragment took another site first.", "In the adsorbed complex, from which the barrier counts, the gas is bonded to Ga125 and not to the reacting site. By the saddle that hold has given way to Ga126–O172, and the value includes that change."]}, "run_times": ["search for the lowest product with the learned potential PET-MAD and D3(BJ), 3 runs (174 to 181 atoms): 447 to 780 s each on 16 vCPUs (AMD EPYC, Intel Xeon).", "first guesses at the step's saddles with the learned potential PET-MAD and D3(BJ), 3 runs (174 to 181 atoms): 530 to 783 s each on 16 vCPUs (AMD EPYC, Intel Xeon).", "relaxations with a learned potential, and not DFT, 4 runs (169 to 176 atoms): 17 to 64 s each on one shared H100.", "checks of the proposed structures with the learned potential PET-MAD and D3(BJ), 4 runs (174 to 181 atoms): 42 to 630 s each on 8 vCPUs (AMD EPYC).", "r²SCAN+rVV10 relaxation in our DFT code, with the learned potential PET-MAD choosing the steps, 22 runs (168 to 176 atoms): 39 to 187 s each on 16 vCPUs (AMD EPYC, Intel Xeon).", "r²SCAN+rVV10 single point in our DFT code, with a search for lower electronic states, 28 runs (168 to 176 atoms): 55 to 412 s each on 16 vCPUs (AMD EPYC, AMD EPYC 9755, Intel Xeon).", "r²SCAN+rVV10 relaxation of a molecule in our DFT code, with the learned potential PET-MAD choosing the steps, 4 runs (3 to 13 atoms): 12 to 44 s each on 8 vCPUs (AMD EPYC).", "r²SCAN+rVV10 single point of a molecule in our DFT code, with a search for lower electronic states, 4 runs (3 to 13 atoms): 15 to 37 s each on 8 vCPUs (AMD EPYC, AMD EPYC 9755).", "search for the step's paths with the learned potential PET-MAD and D3(BJ) (174 atoms): 8,753 s on 16 vCPUs (AMD EPYC).", "searches for saddles and their ends with a learned potential, and not DFT, 3 runs (174 atoms): 5 to 341 s each on one shared H100.", "turning groups about their bonds, with no energies: 3 s on 4 vCPUs (AMD EPYC).", "r²SCAN+rVV10 search for saddles and their ends in our DFT code, with the learned potential PET-MAD choosing the steps (174 atoms): 4,418 s on 16 vCPUs (AMD EPYC).", "rev-vdW-DF2 single point in our DFT code, with a search for lower electronic states, 2 runs (169 to 171 atoms): 50 to 68 s each on 16 vCPUs (AMD EPYC).", "RPBE single point in our DFT code, with a search for lower electronic states, 2 runs (169 to 171 atoms): 56 to 146 s each on 16 vCPUs (Intel Xeon, Intel Xeon 6975P-C).", "HSE06-D3(BJ) single point in our DFT code, with a search for lower electronic states, 2 runs (169 to 171 atoms): 17 to 18 s each on one H100.", "ωB97M-V single point in our DFT code, with a search for lower electronic states, 2 runs (169 to 171 atoms): 32 to 36 s each on one H100.", "rev-vdW-DF2 single point of a molecule in our DFT code, with a search for lower electronic states, 2 runs (3 to 5 atoms): 11 s each on 8 vCPUs (AMD EPYC).", "RPBE single point of a molecule in our DFT code, with a search for lower electronic states, 2 runs (3 to 5 atoms): 6 to 7 s each on 8 vCPUs (AMD EPYC).", "HSE06-D3(BJ) single point of a molecule in our DFT code, with a search for lower electronic states, 2 runs (3 to 5 atoms): 12 s each on 8 vCPUs (AMD EPYC).", "ωB97M-V single point of a molecule in our DFT code, with a search for lower electronic states, 2 runs (3 to 5 atoms): 30 to 34 s each on 8 vCPUs (AMD EPYC).", "rev-vdW-DF2 single points on 5 structures in our DFT code, with a search for lower electronic states (174 atoms): 328 s on 16 vCPUs (AMD EPYC).", "RPBE single points on 5 structures in our DFT code, with a search for lower electronic states (174 atoms): 445 s on 16 vCPUs (Intel Xeon).", "HSE06-D3(BJ) single points on 5 structures in our DFT code, with a search for lower electronic states (174 atoms): 86 s on one H100.", "ωB97M-V single points on 5 structures in our DFT code, with a search for lower electronic states (174 atoms): 165 s on one H100.", "r²SCAN+rVV10 force constants by finite differences in our DFT code, 6 runs (169 to 174 atoms): 710 to 1,109 s each on 16 vCPUs (AMD EPYC, Intel Xeon 6975P-C).", "r²SCAN+rVV10 force constants by finite differences in our DFT code, 2 runs (3 to 5 atoms): 35 to 54 s each on 8 vCPUs (AMD EPYC)."]}